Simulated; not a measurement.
{"formula": "BaBi2B4O10", "space_group": "P2_1/c", "property": "doping limits", "method": {"name": "r²SCAN supercells of the charged native defects, at one k-point, corrected for their size, and set against HSE06's band edges", "program": "VASP 6.6.1, with our DFT code for the band edges and the permittivity, and pydefect 0.10.1 for the correction", "known_error": "Where two crystals' limits differed by 0.75 eV or more, the one with the lower value had reached the higher measured carrier density in 26 of 26 p-type pairs, mostly against three oxides, and 36 of 47 n-type ones, and in wide gaps the limits can be too hopeful by 0.7 eV or more."}, "notes": ["A limit is the Fermi level at which the first of these native defects costs nothing, and says nothing of whether a dopant dissolves or is shallow.", "The remaining notes are on the crystal's structure and ground state.", "With spin–orbit coupling a gap in r²SCAN is usually too narrow, so it needn't be nearer the real one than the gap without."], "caution": "The crystal's structure or ground state is in some doubt; see the notes after the results.", "structure": {"cell": {"a": 10.173, "b": 6.392, "c": 12.491, "beta": 102.99}, "sites": [["Ba", "4e", 0.1276, 0.0936, 0.3765], ["Bi", "4e", 0.273, 0.6493, 0.6283], ["Bi", "4e", 0.4834, 0.178, 0.6169], ["B", "4e", 0.0063, 0.1094, 0.1048], ["B", "4e", 0.1971, 0.1292, 0.659], ["B", "4e", 0.2166, 0.5842, 0.3276], ["B", "4e", 0.3879, 0.2049, 0.8297], ["O", "4e", 0.0556, 0.5818, 0.6374], ["O", "4e", 0.0889, 0.2353, 0.5766], ["O", "4e", 0.1264, 0.6641, 0.3996], ["O", "4e", 0.1323, 0.0083, 0.73], ["O", "4e", 0.2733, 0.5024, 0.0966], ["O", "4e", 0.2874, 0.7272, 0.7982], ["O", "4e", 0.2889, 0.2124, 0.2257], ["O", "4e", 0.313, 0.0653, 0.8885], ["O", "4e", 0.4385, 0.124, 0.4054], ["O", "4e", 0.4959, 0.0965, 0.7901]], "relaxed_in": "r²SCAN", "starting_structure": "a calculated one from the Materials Project"}, "values": {"host_band_gap_eV": 4.7, "p_type_limit_above_valence_band_eV": null, "n_type_limit_below_conduction_band_eV": null, "growth_for_these_limits": "the best for each doping"}, "ground_state": {"method": "r²SCAN", "program": "our DFT code", "energy_above_hull_meV_per_atom": 0, "magnetic_order": "none"}, "notes_on_the_results": {"notes": ["The limits are from vacancies of Ba, Bi, B and O; interstitial Ba, Bi, B and O; the antisites O on Ba, O on B, O on Bi, Ba on O, B on O, Bi on O, Bi on Ba and Ba on Bi. Of the sites of B and O, only three each were calculated. Net charges are in brackets, with any spin. With its electrons paired, each is taken at its usual charges, or, if it has none, at growing charges of both signs, up to one that is too great for it, and beyond 4 only as far as its ions' full charges lead. Unpaired electrons are tried where one of those states has a level for them. A listed state needn't be the defect's stable one anywhere in the gap, and at a high charge may include carriers that the host traps beside it. The supercell has 136 atoms, and its images lie 12.0 Å apart. There, at one mean-value k-point, away from Γ, VASP relaxed 183 defect structures with PBEsol, and then, with r²SCAN, each defect's best at each charge that it held. A relaxation stops, often at its first step in the second functional, once it is predicted to gain under 4 meV more in the first or 8 meV in the second, and that gain is counted. One that runs out of steps may have up to 50 meV left. The size correction (after Kumagai and Oba) uses a static permittivity of 11.1 to 16.0 by axis.", "Aligned by the mean electrostatic potential, HSE06's valence-band top lies 0.59 eV below r²SCAN's, and its conduction-band bottom 0.22 eV above r²SCAN's, whose gap is 3.89 eV with the supercell's settings. These values leave out spin–orbit coupling, which narrows the ground state's gap by 0.41 eV. HSE06 can make a gap this wide too narrow, and both limits too hopeful. In our tests the limits were up to 0.7 eV too hopeful in main-group oxides and nitrides, and the gaps fell shortest in salts, while those of titanates and a tantalate were about right. The chemical potentials are bounded by the crystal's competing phases, calculated in our DFT code with r²SCAN at 0 K, and by O₂ at 1000 K and 1 bar, with free energies from CODATA and the NIST-JANAF tables. Any lower form of its own formula is ignored.", "p-type limit: not settled, since the atoms didn't settle around one form of B on O (5+), which might pin first. The structures that did settle put it at 0.96 eV or more, counted from the valence-band top into the gap. With the Fermi level at that value, the O vacancy (2+) and Bi on Ba (+) cost nothing. This is with chemical potentials, counted from the elements at 0 K, of −6.32 eV for Ba, −1.81 eV for Bi, −4.92 eV for B and −1.10 eV for O, in equilibrium with O₂ gas at 1000 K and 1 bar and solid BaB₄O₇ from the Materials Project.", "In that growth, with the Fermi level at the valence-band top, the formation energies, in the order in which the donors would pin it, are −1.92 eV for the O vacancy (2+), −0.96 eV for Bi on Ba (+), −1.63 eV for B on O (4+, spin 1/2), −0.35 eV for interstitial Bi (3+), −0.54 eV for B on O (5+), −0.20 eV for Bi on O (4+, spin 1/2), 0.46 eV for B on O (3+), 0.66 eV for Ba on O (4+), 0.62 eV for Bi on O (3+), 0.71 eV for the O vacancy (+, spin 1/2), 3.21 eV for Ba on O (3+, spin 1/2), 2.15 eV for interstitial Bi (2+, spin 1/2), 2.42 eV for interstitial Ba (2+), 2.63 eV for Bi on O (2+, spin 1/2), 3.09 eV for B on O (2+, spin 1/2), 6.86 eV for O on B (3+), 6.34 eV for O on B (2+, spin 1/2), 8.48 eV for Ba on O (2+), 4.62 eV for O on B (+), 5.62 eV for O on Bi (+), 7.51 eV for Bi on O (+) and 7.86 eV for B on O (+). Where a defect costs more at a greater charge, by these energies it never takes that charge with the Fermi level in the gap. For interstitial B (3+), a lower form of Ba on O (2+) and Bi on O (5+) there is only a rough estimate from PBEsol, by which each would pin the Fermi level later. Around the O vacancy (2+), its nearest B (at first 1.46 Å away) moves about 0.45 Å outwards.", "n-type limit: not settled, since the atoms didn't settle around one form of O on Ba (2−), one form of O on Ba (4−) and one form of O on B (5−), which might pin first. The structures that did settle put it at 0.95 eV or more, counted from the conduction-band bottom into the gap. With the Fermi level at that value, the Ba vacancy (2−) and Ba on Bi (−) cost nothing. This is with chemical potentials, counted from the elements at 0 K, of −4.77 eV for Ba, 0.00 eV for Bi, −3.19 eV for B and −2.31 eV for O, in equilibrium with elemental Bi and solid BaB₄O₇ from the Materials Project.", "In that growth, with the Fermi level at the conduction-band bottom, the formation energies, in the order in which the acceptors would pin it, are −1.91 eV for the Ba vacancy (2−), −0.95 eV for Ba on Bi (−), −2.80 eV for the Bi vacancy (3−), −2.36 eV for the B vacancy (3−), −1.48 eV for interstitial O (2−), −2.79 eV for O on Ba (4−), −0.70 eV for O on Bi (5−), −0.30 eV for O on Ba (3−, spin 1/2), 0.00 eV for O on Bi (4−, spin 1/2), 0.27 eV for the Bi vacancy (2−, spin 1/2), 0.45 eV for the B vacancy (2−, spin 1/2), 0.86 eV for O on Bi (3−), 1.99 eV for O on B (5−), 1.82 eV for O on B (3−), 3.48 eV for Bi on O (3−), 1.27 eV for interstitial O (−, spin 1/2), 2.61 eV for O on Ba (2−), 4.85 eV for B on O (3−), 3.55 eV for O on Bi (2−, spin 1/2), 4.33 eV for O on B (2−, spin 1/2), 4.34 eV for Bi on O (2−, spin 1/2), 5.82 eV for B on O (2−, spin 1/2), 5.29 eV for O on B (−), 5.87 eV for Bi on O (−), 5.88 eV for O on Bi (−), 6.79 eV for O on Ba (−, spin 1/2) and 7.20 eV for B on O (−, spin 1). Where a defect costs more at a greater charge, by these energies it never takes that charge with the Fermi level in the gap. For a lower form of O on B (3−), a lower form of O on Bi (3−), Ba on O (2−) and Ba on O (4−) there is only a rough estimate from PBEsol, by which each would pin the Fermi level later. Around the Ba vacancy (2−), its 12 nearest O (at first 2.76 to 3.19 Å away) move about 0.05 Å outwards, and its 3 nearest B (at first 3.12 to 3.36 Å away) move by under 0.05 Å on average.", "Interstitial Bi (5+), interstitial Bi (4+), O on Ba (2+), O on Ba (+), O on Bi (3+), O on Bi (2+), Bi on Ba (3+) and Bi on Ba (2+) are left out, since each doesn't hold that charge here, and takes electrons from the valence band or from distant atoms. O on B (4−) is left out, since it doesn't hold that charge here, and gives electrons to the conduction band or to distant atoms. Whether a defect holds a charge was tested only in PBEsol or r²SCAN, so a state that is left out might be held with the Fermi level between r²SCAN's band edge and HSE06's. One of the runs for O on Bi (5−) gave no usable energy, so a cheaper form may have been missed. A hole or an electron in a wide orbital that is made of a band's own states is taken to move with that band's edge from r²SCAN to HSE06. The formation energies above include that change, which is 1.18 eV for O on B (3+), 0.59 eV for O on B (2+, spin 1/2) and 0.59 eV for O on Ba (−, spin 1/2).", "The remaining notes are on the crystal's structure and ground state.", "The ground state's band edges weren't searched for again with spin–orbit coupling, so its gap with that may be too wide.", "Without spin–orbit coupling, a wide gap in r²SCAN of an oxide of Bi is typically within about 10% of the measured edge of absorption."]}, "run_times": {"this_property": ["Our DFT code, r²SCAN single point (68 atoms, 18 k-points): 20 s on 16 vCPUs (AMD EPYC).", "Our DFT code, HSE06 single point with band energies (68 atoms, 12 k-points, bands at 2 k-points): 6.1 min on 32 vCPUs (AMD EPYC).", "Our DFT code, r²SCAN single point with band energies (68 atoms, 30 k-points, bands at 4 k-points): 18 s on 16 vCPUs (AMD EPYC).", "Our DFT code, r²SCAN DFPT Γ-point phonons, permittivity and Born charges with their ground state (68 atoms, 18 k-points, further k-points of its own for the field's response): 7.0 min on 16 vCPUs (AMD EPYC).", "pydefect, finite-size charge corrections, 242 runs: 2 to 7 s each on 4 vCPUs, summing to 14 min.", "Our DFT code, r²SCAN DFPT permittivity and Born charges with their ground state (68 atoms, 18 k-points, further k-points of its own for the field's response): 6 s on one H100 GPU.", "Our DFT code, RPA@r²SCAN dielectric matrix at one q-point with its ground state (68 atoms, 2 k-points, 3,302 empty bands, 100 eV screening cutoff): 6.2 min on 16 vCPUs (AMD EPYC).", "Our DFT code, DD-RSH-CAM single point (68 atoms, 12 k-points): 6.3 min on 32 vCPUs (AMD EPYC).", "Our DFT code, DD-RSH-CAM's screened stand-in single point with band energies (68 atoms, 12 k-points, bands at 2 k-points): 6.2 min on 32 vCPUs (AMD EPYC).", "Its runs, timed or not, include those on the perfect crystal, and any on an element, but not those behind its hull of competing phases."]}}